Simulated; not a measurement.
{"step": "chd* → cyclo[CH2CHCHCHCHCH]* + H*", "covered_by": "(EtCp)*, 3 in the cell, or 1.9 a nm²", "abbreviations": {"EtCp": "ethylcyclopentadienyl, C7H9", "chd": "1,3-cyclohexadiene, C6H8"}, "face": "Ir(111)", "about": "Part of a network of reactions for the thermal atomic layer deposition of Ir on itself. The slab was cut from the crystal at rev-vdW-DF2's lattice (a = 3.859 Å), and is 11.1 Å thick, with its lowest 67% of atoms held. In rev-vdW-DF2's tests of this slab with Cl, CO and an adatom, a finer k-mesh than the energies' moved an energy of adsorption by up to 0.02 eV (1.0%), a wider cell (where the site was the same) by 0.05 eV (2.3%), and more held layers by 0.06 eV (2.9%), where the percentages are of those energies' mean size.", "method": "Plane-wave PAW DFT in our DFT code. rev-vdW-DF2 made the structures and vibrations, from starts that learned potentials proposed, and r²SCAN+rVV10, optB88-vdW and RPBE are single points on those structures. optB88-vdW is close kin to rev-vdW-DF2, so their agreement shows little. RPBE has no dispersion, so it binds large fragments too weakly, to the slab and to each other. A star marks what is adsorbed. Energies are electronic, with no zero-point energy unless they say so. PET-MAD ran with D3 dispersion. The slab is Ir150, with its lowest 100 atoms held, in a cell of 1.61 nm² by 30 Å, with a dipole correction. Its k-mesh is 2×2 shifted for structures and 3×3 shifted for energies, which are extrapolated from a Gaussian smearing of 0.2 eV. Each energy had a search for lower electronic states. rev-vdW-DF2's also tested for a magnet, and the other methods have spin only where it found one. In a bond or a structure the slab's atoms are marked (s) and the layer's (l), and z is from the slab's highest atom under the layer alone. Atoms count as bonded within 1.22 times the sum of their covalent radii plus 0.1 Å, and hollows of different stacking aren't told apart. Wavenumbers are with the slab held still, so by the reduced mass the stretch of a bond to one of its atoms is too low, by up to about half where that atom is much the lighter. The layer is held still too, so the stretch of a heavy atom's bond to one of its light atoms can be several times too low. The layer's copies are spectators, and whatever the equation names is added to them. Every structure has that same count, which stay whole on the slab but are arranged anew, and its energy is taken against the layer alone, as its own search arranged it, which needn't be the lowest way. What is added can squeeze the spectators into the rest of a small cell, which can cost more than on a wide face at this coverage. Only a metal atom that is added, bare or in a complex, may bond to spectators, and not if one of its ligands is their like. Any other bond to one counts as another species, and so as another step. Whether such a layer would form, or last at a process's temperature, isn't tested here. Each reactant and product is at its lowest found, in a cell of its own with the whole layer.", "the_layer_alone_in_rev-vdW-DF2": {"copies_by_their_bonds": {"C to 1 Ir (×5)": 3}}, "search": "The learned potential PET-MAD began 18 scans and 40 guesses with the bonds half made, tried tops in 112 further arrangements of the spectators, and refined the lowest. DFT tried 3 of its lowest paths, and a lower one may exist. Moves between sites, of the spectators too, are taken to be faster than the step.", "known_errors": ["Against 15 barriers of small molecules on Ru, Rh, Ir and NiAl, derived from measurements (three are those of functionals that match molecular beams, one of them RPBE), the mean absolute error was 0.41 eV (46% of the mean size) in rev-vdW-DF2, 0.50 (55%) in r²SCAN+rVV10, 0.35 (39%) in optB88-vdW and 0.16 (18%) in RPBE. On average rev-vdW-DF2 put the 7 from the gas 0.56 eV (77%) too low, the 5 splittings on the surface 0.29 eV (31%) too low and the 3 recombinations 0.28 eV (22%) too high. In rev-vdW-DF2, 29 differences between them of over 0.2 eV (0.87 on average) were 58% off, and 86% had the right sign. So rev-vdW-DF2 missed our pass mark (0.2 eV and 25%, with differences under 50% off and 85% right in sign). RPBE met it. Trends between faces are barely tested. No measured case had a halogen, a precursor or a large ligand, or was on Mo or a silicide.", "That check is of clean faces. Among spectators only two values were checked, water's binding among O on Ru and CO's barrier to burning among O on Rh (with 0.44 of a layer, against the measured 0.5), and the mean absolute error was 0.18 eV (20% of the mean size) in rev-vdW-DF2, 0.33 (37%) in r²SCAN+rVV10, 0.18 (21%) in optB88-vdW and 0.27 (30%) in RPBE. These are too few for a pass.", "A lower arrangement may exist. A fragment that is no step's reactant has seldom had such a start.", "Of 161 random states and tops on covered faces, a search twice as long from another seed found one lower by over 0.1 eV for 29 (18%), by 1.12 eV at most, and only a higher one for 25. It found one for 1 of the 2 that had none.", "In 14 random cases with no spin in the narrower cells, VASP's r²SCAN+rVV10 gave the saddles' heights over their two ends within 0.008 eV of this program's on average (1.0% of their mean size), and 0.04 eV at worst."], "outcome": "The top is a saddle that was converged on DFT's forces, with a negative curvature along its mode. DFT relaxations from its two sides gave the structures before and after it. Those could stop at 0.05 eV/Å, so either may be a shelf and no true minimum.", "top_above_the_reactants_eV": {"covered": {"rev-vdW-DF2": 0.5, "r²SCAN+rVV10": 0.47, "optB88-vdW": 0.59, "RPBE": 0.62, "range": "0.15 eV, 28% of their mean size (0.12 eV without RPBE)"}, "clean": {"rev-vdW-DF2": 0.44, "r²SCAN+rVV10": 0.4, "optB88-vdW": 0.53, "RPBE": 0.56}}, "top_above_the_free_molecule_eV": {"covered": {"rev-vdW-DF2": -1.63, "r²SCAN+rVV10": -2.03, "optB88-vdW": -1.46, "RPBE": 0.29, "range": "2.32 eV, 172% of their mean size (0.57 eV without RPBE)", "signs": "differ, but only by RPBE's"}, "clean": {"rev-vdW-DF2": -2.09, "r²SCAN+rVV10": -2.56, "optB88-vdW": -1.85, "RPBE": -0.25}}, "rise_of_the_top_from_the_clean_face_eV": {"rev-vdW-DF2": 0.46, "r²SCAN+rVV10": 0.54, "optB88-vdW": 0.4, "RPBE": 0.54, "range": "0.14 eV, 29% of their mean size (0.14 eV without RPBE)", "signs": "agree"}, "rates": {"about": "By transition-state theory, at kT/h over the highest in free energy of the top and the two sides, with no tunnelling, diffusion or count of equivalent paths. Where two fragments meet, a constant is per site, and is to be multiplied by both coverages. The adsorbate's atoms vibrate harmonically on a rigid slab, with imaginary modes and those under 50 cm⁻¹ raised to that, which understates the entropy of what is loosely bound. They leave out the layer's own vibrations and the entropy of its arrangements. The products apart have no energy here, so no rise to them is counted.", "°C": [200, 300, 400], "forward": {"rev-vdW-DF2_zero_point_change_to_the_top_eV": -0.13, "rev-vdW-DF2_prefactor_over_the_top_at_300_°C_per_s": "5.8e+12", "log10_rate_constant_per_s": {"rev-vdW-DF2": [8.8, 9.5, 10.0], "r²SCAN+rVV10": [9.1, 9.8, 10.3], "optB88-vdW": [7.7, 8.7, 9.3], "RPBE": [7.5, 8.4, 9.1], "range": [1.6, 1.4, 1.2], "range_without_RPBE": [1.4, 1.1, 1.0]}}, "from_the_gas": {"about": "Of an ideal gas that is trapped at every collision, and then either leaves or takes this step, on 15 sites a nm². It assumes a free way to where the path begins, which may be a ready hole in the layer, so the real chance may be orders of magnitude lower.", "collisions_per_site_and_s_at_10_Pa": [9000.0, 8200.0, 7600.0], "log10_chance_per_collision_if_the_way_in_is_free": {"rev-vdW-DF2": [0.0, 0.0, 0.0], "r²SCAN+rVV10": [0.0, 0.0, 0.0], "optB88-vdW": [0.0, 0.0, 0.0], "RPBE": [-8.2, -7.8, -7.4], "range": [8.2, 7.8, 7.4], "range_without_RPBE": [0.0, 0.0, 0.0]}}}, "in_rev-vdW-DF2": {"apart": {"chd*": "C to 1 Ir (×4)", "H*": "H to 1 Ir"}, "along_the_path": {"before": {"eV_against_the_top_on_the_structures_mesh": -0.5, "parting_C10–H11_Å": 1.12, "bonded": "C to 1 Ir (×4)"}, "top": {"eV_against_the_top_on_the_structures_mesh": 0.0, "parting_C10–H11_Å": 1.47, "bonded": "C to 1 Ir (×5); H to 1 Ir"}, "after": {"eV_against_the_top_on_the_structures_mesh": -0.66, "parting_C10–H11_Å": 2.44, "bonded": "C to 1 Ir (×5); H to 2 Ir"}}, "at_the_top": {"bonds_to_the_slab_Å": {"C1–Ir(s)": [2.19], "C3–Ir(s)": [2.21], "C5–Ir(s)": [2.12], "C10–Ir(s)": [2.38], "H11–Ir(s)": [1.64], "C13–Ir(s)": [2.16]}, "own_bonds_Å": {"C1–C3": 1.48, "C3–C5": 1.51, "C5–C7": 1.53, "C7–C10": 1.52, "C1–C13": 1.44, "C10–C13": 1.5}, "bader_charge_e": -0.25, "bader_charges_e": {"C1": -0.08, "C3": -0.08, "C5": -0.08, "C7": 0.06, "C10": -0.05, "C13": -0.07}, "work_function_eV": {"the_layer_alone": 3.85, "with_it": 3.65}, "wavenumbers_cm-1": "752i 148 157 183 258 356 405 425 452 517 551 569 604 794 801 830 841 883 904 919 972 1006 1051 1062 1124 1148 1167 1214 1275 1296 1307 1345 1371 1395 2057 2824 2901 2913 2935 2944 3008 3035", "to_the_nearest_spectators_Å": ["H4–H(l) 2.13", "H6–H(l) 2.39", "H4–H(l) 2.42"], "structure_Å": "C1 0.00 0.00 1.94; H2 -0.85 0.60 2.28; C3 1.31 0.67 1.88; H4 1.43 1.52 2.57; C5 2.46 -0.31 1.86; H6 3.39 0.17 2.20; C7 2.23 -1.61 2.64; H8 2.08 -1.37 3.71; H9 3.12 -2.25 2.56; C10 0.99 -2.36 2.17; H11 1.41 -3.57 1.46; H12 0.68 -3.12 2.92; C13 -0.17 -1.43 1.94; H14 -1.14 -1.81 2.26; Ir(s) -0.28 -0.74 -0.10; Ir(s) 1.21 1.58 -0.13; Ir(s) 2.61 -0.71 -0.21; Ir(s) 1.19 -3.07 -0.09; H(l) -0.31 2.75 2.48; H(l) 5.74 0.42 2.52; H(l) 2.25 3.80 2.51"}}, "notes": ["Some of the clean face's values are from a cell of another width."], "doubts": ["The barrier to getting through the layer from the gas has no estimate here, and may be what limits this step."], "run_times": ["a search for a fragment's layers with the learned potential PET-MAD (262 atoms): 4,219 s on 16 vCPUs (AMD EPYC).", "anneals by molecular dynamics, and relaxations with a learned potential, and not DFT (198 atoms): 129 s on one shared H100.", "relaxations with a learned potential, and not DFT (198 atoms): 2 s on one shared H100.", "rev-vdW-DF2 relaxation of a slab in our DFT code, 4 runs (198 atoms): 288 to 540 s each on 16 vCPUs (AMD EPYC).", "a run of our DFT code that needed more memory, 2 runs (198 atoms): 354 to 375 s each on 16 vCPUs (AMD EPYC).", "rev-vdW-DF2 single point on a slab in our DFT code, with a search for lower electronic states, 3 runs (198 to 212 atoms): 757 to 1,034 s each on 32 vCPUs (AMD EPYC).", "a search for a fragment's poses with the learned potential PET-MAD (164 atoms): 1,058 s on 16 vCPUs (AMD EPYC).", "a search for a step's saddles with the learned potential PET-MAD, 2 runs (164 to 212 atoms): 1,349 to 2,401 s each on 16 vCPUs (AMD EPYC, Intel Xeon).", "a search for a fragment's poses among spectators with the learned potential PET-MAD (212 atoms): 1,392 s on 16 vCPUs (Intel Xeon).", "rev-vdW-DF2 search for a saddle and its ends in our DFT code, with the learned potential PET-MAD choosing the steps (212 atoms): 2,982 s on 16 vCPUs (Intel Xeon).", "r²SCAN+rVV10 single point on a slab in our DFT code, with a search for lower electronic states (198 atoms): 1,107 s on 16 vCPUs (AMD EPYC).", "optB88-vdW single point on a slab in our DFT code, with a search for lower electronic states (198 atoms): 340 s on 16 vCPUs (AMD EPYC).", "RPBE single point on a slab in our DFT code, with a search for lower electronic states (198 atoms): 311 s on 16 vCPUs (AMD EPYC).", "rev-vdW-DF2 single point on a slab in our DFT code, with a search for lower electronic states (198 atoms): 130 s on 16 vCPUs (AMD EPYC).", "r²SCAN+rVV10 single point on a slab in our DFT code, with a search for lower electronic states (212 atoms): 508 s on 32 vCPUs (Intel Xeon).", "optB88-vdW single point on a slab in our DFT code, with a search for lower electronic states (212 atoms): 237 s on 32 vCPUs (Intel Xeon).", "RPBE single point on a slab in our DFT code, with a search for lower electronic states (212 atoms): 107 s on 32 vCPUs (AMD EPYC).", "rev-vdW-DF2 force constants of an adsorbate by finite differences in our DFT code, 3 runs (212 atoms): 1,476 to 3,016 s each on 16 vCPUs (AMD EPYC, Intel Xeon)."]}